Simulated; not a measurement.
{"film": "borophosphosilicate glass with three B and two P to 14 Si", "guest": "Co", "charge": "+1", "method": "Plane-wave PAW DFT in our DFT code, at Γ, in fixed periodic cells with one added atom of the guest. Many starts were proposed by a learned potential, and r²SCAN found every structure here, with a cutoff of 330 eV, coarse grids and a held total spin. Energies are single points at those structures, with a free spin and the program's search for lower electronic states, in r²SCAN, r²SCAN+rVV10 and PBEsol at 570 eV, and in HSE06 and DD-PBE0 at 510 eV. (The cutoffs are smooth, and the program's warnings quote their upper ends, 10% higher.) Another method may prefer another site, spin or path than r²SCAN's. DD-PBE0 is PBE0 with 1/ε∞ of exact exchange, here 0.46. A full shell with a wide gap was tested for a magnetic state only in r²SCAN. There is no spin–orbit coupling, and no thermal or zero-point term. A cell's highest filled and lowest empty Kohn–Sham levels are given where they lie at the guest, shifted for its images, which can put them outside the gap.", "cells": "The film is modelled by 5 periodic cells, with no surface, which were chosen from 12 for a low energy and a wide gap. Each was built from chosen groups, with no dangling bond, by Wooten, Winer and Weaire's bond switching on our own rough springs, at a chosen 2.18 g/cm³, so its chemistry is assumed, and a deposited film has more defects. The learned potential PET-MAD-S 1.6 then relaxed each, with or without a brief anneal, and kept whichever of 40 or more local disturbances lowered it, and r²SCAN+rVV10 relaxed it to zero stress. This record uses 2 of them.", "check_against_measurements": "This film and charge haven't been checked. In the method's main check, which it missed, singly charged ions' barriers in SiO₂ and As₂Se₃ were about a quarter too low. Six looser comparisons were from 56% too low to 31% too high, and four disputed or doubtful measurements were missed by factors of 2 to 9.", "known_errors": "Cells' barriers scatter by a median 21% of their mean. A missed chain leaves a barrier too high, and a missed site too low. Searched twice as hard from another seed, 11 barriers under 2.8 eV moved by a mean of 7% (37% at worst). Higher ones are usually too high: 11 moved by a mean of 12% (39% at worst), mostly downwards. The RPA, at r²SCAN's structures, differed from 113 full shells' barriers by a mean of 4%, and VASP's r²SCAN from 14 barriers by 1%. In cells four times as large, 9 barriers at charge +1 moved by a mean of 1.4%, and 3 other saddles weren't found again. Real films have rarer and deeper traps, and other defects, than a few small cells do.", "film_alone": {"atoms_in_a_cell": {"Si": 28, "B": 6, "P": 4, "O": 75}, "density_g_per_cm3": 2.26, "r²SCAN_permittivity_at_Γ_as_a_median_of_three_cells": {"static": 3.95, "optical": 2.19}, "gap_at_Γ_eV": {"r²SCAN": 5.89, "r²SCAN+rVV10": 5.76, "PBEsol": 5.25, "HSE06": 7.01, "DD-PBE0": 9.91}}, "definitions": "A cell's barrier is the highest top on the lowest chain of hops found that takes the guest from its lowest site to a site at least 10 Å away, and counts from the lowest site. The search, in r²SCAN, pulled the guest from the low sites in many directions, ran elastic bands between some of them, converged the saddles that mattered, and relaxed to both sides of each. The other methods were run only at the first site and r²SCAN's one or two highest tops, so they can miss their own highest. It's that atom's own barrier, with no field and no other defect. The charge is the whole cell's, and the barrier has no correction for its images. The film's strain energy is that of its atoms as they stand, with the guest taken away, over the untouched film. Its lasting change compares the last site with the first, each emptied and relaxed. Two of the film's atoms count as bonded up to 0.33 Å over their covalent radii's sum, unless both are Si, Ge, B or P and they share two or more N, O or C neighbours. A bond is listed as broken or made only if their distance also changes by over 0.5 Å, and a metal's contacts with metals, Si or Ge aren't listed.", "this_charge's_mean_energy_over_the_stablest_at_mid-gap_eV": {"r²SCAN": 0.0, "HSE06": 0.0}, "mean_barrier_eV": {"r²SCAN": 1.72, "r²SCAN+rVV10": 1.7, "PBEsol": 1.58, "HSE06": 1.77, "DD-PBE0": 1.85}, "methods_spread_percent_of_r²SCAN's": 16, "methods_agree_on_the_cells'_order": true, "rates": {"about": "log₁₀ of the rate a second of such a move, from each method's mean barrier, with an assumed prefactor of 10¹³ a second, no field, and the film and the charge unchanged. An error of 0.2 eV is 1.5 powers of ten at 400 °C.", "100 °C": {"r²SCAN": -10.2, "r²SCAN+rVV10": -10.0, "PBEsol": -8.3, "HSE06": -10.9, "DD-PBE0": -12.0, "r²SCAN's_slowest_and_fastest_cells": [-13.5, -6.9]}, "400 °C": {"r²SCAN": 0.1, "r²SCAN+rVV10": 0.3, "PBEsol": 1.2, "HSE06": -0.3, "DD-PBE0": -0.9, "r²SCAN's_slowest_and_fastest_cells": [-1.7, 2.0]}}, "by_cell": {"cell 1": {"search": "113 pulls and 3 bands met 60 sites and 5 converged saddles, in 5,018 force calls, of which the last 3,889 gained little or nothing.", "barrier_eV": {"r²SCAN": 1.96, "r²SCAN+rVV10": 1.95, "PBEsol": 1.82, "HSE06": 1.98, "DD-PBE0": 2.06}, "r²SCAN": {"lowest_site": {"film's_bonds_changed": "none", "neighbours_Å": "O 1.91, O 1.93, O 2.34", "guest's_Bader_charge_e": 0.83, "cell's_moment_μB": 2.0, "guest's_Hirshfeld_moment_μB": 1.93, "highest_filled_level": {"over_the_film's_valence_edge_eV": 2.82, "share_on_the_guest": 0.9}, "film's_strain_energy_eV": 0.4, "atoms_within_3.6_Å_of_the_guest_xyz": "O -0.32 1.41 -1.24; O 0.58 -1.53 1.04; O -1.69 -1.37 -0.87; O 0.53 -1.86 -2.27; Si -1.05 -1.64 -2.35; O 2.99 1.07 -0.06; P 0.39 -3.00 1.08; O 2.80 -1.36 -1.16; P -0.84 2.51 -2.09; Si -2.27 -2.53 0.13"}, "highest_top": {"distance_from_the_lowest_site_Å": 6.2, "film's_bonds_changed_since_then": "none", "neighbours_Å": "O 2.08, O 2.17, O 2.24, B 2.29", "guest's_Bader_charge_e": 0.85, "cell's_moment_μB": 2.0, "guest's_Hirshfeld_moment_μB": 1.91, "highest_filled_level": {"over_the_film's_valence_edge_eV": 2.03, "share_on_the_guest": 0.93}, "lowest_empty_level": {"over_the_film's_valence_edge_eV": 4.17, "share_on_the_guest": 0.38}, "film's_strain_energy_eV": 0.57, "atoms_within_3.6_Å_of_the_guest_xyz": "O 1.55 1.23 0.63; O -1.34 1.70 -0.19; O 1.51 -1.18 1.16; B -2.18 0.68 0.22; O -1.99 0.15 1.48; O 1.07 0.41 -2.50; Si 2.48 0.13 1.41; O -1.73 -2.34 0.64; O -3.02 0.02 -0.62; O -1.45 -0.02 -2.76; B 1.27 -2.35 1.88; Si -0.81 2.98 -1.09; Si 1.97 2.62 -0.15; Si -2.38 -1.41 1.79; Si -0.27 0.99 -3.21; O 0.60 3.41 -0.42"}, "hops": [{"top_eV": 0.73, "neighbours_at_the_top_Å": "O 1.91, O 2.14, O 2.38", "next_site_eV": 0.55, "neighbours_there_Å": "O 1.86, O 1.95", "guest_moves_Å": 2.1, "film's_largest_move_Å": 0.2}, {"top_eV": 1.96, "neighbours_at_the_top_Å": "O 2.08, O 2.17, O 2.24, B 2.29", "next_site_eV": 1.48, "neighbours_there_Å": "O 2.12, O 2.16, O 2.17, O 2.44", "guest_moves_Å": 7.2, "film's_largest_move_Å": 0.3, "lesser_sites_passed": 3}, {"top_eV": 1.8, "neighbours_at_the_top_Å": "O 2.15, O 2.21, O 2.30", "next_site_eV": 1.74, "neighbours_there_Å": "O 2.06, O 2.08, O 2.35, O 2.52", "guest_moves_Å": 2.1, "film's_largest_move_Å": 0.4, "lesser_sites_passed": 1}], "film's_bonds_changed_at_the_end": "none", "lasting_change_in_the_film_eV": 0.0}}, "cell 2": {"search": "252 pulls and 8 bands met 90 sites and 28 converged saddles, in 11,984 force calls, of which the last 4,190 gained little or nothing.", "barrier_eV": {"r²SCAN": 1.47, "r²SCAN+rVV10": 1.44, "PBEsol": 1.34, "HSE06": 1.56, "DD-PBE0": 1.64}, "r²SCAN": {"lowest_site": {"film's_bonds_changed": "none", "neighbours_Å": "O 1.93, O 2.06, O 2.07", "guest's_Bader_charge_e": 0.83, "cell's_moment_μB": 2.0, "guest's_Hirshfeld_moment_μB": 1.93, "highest_filled_level": {"over_the_film's_valence_edge_eV": 2.84, "share_on_the_guest": 0.91}, "film's_strain_energy_eV": 0.58, "atoms_within_3.6_Å_of_the_guest_xyz": "O 0.56 1.80 -0.42; O -1.44 -1.09 0.97; O 0.06 -1.29 -1.61; Si -2.64 0.06 1.13; P 1.27 2.04 -1.71; O 2.17 0.83 -2.06; O 0.04 0.64 3.12; O -3.17 0.50 -0.31; O -2.20 1.31 2.03; Si -1.75 -2.69 0.65; P 0.76 -2.10 -2.62; O -2.02 1.21 -2.52; O -0.32 -3.45 0.73; O 1.30 -1.64 2.88"}, "highest_top": {"distance_from_the_lowest_site_Å": 5.3, "film's_bonds_changed_since_then": "none", "neighbours_Å": "O 2.00, O 2.03, O 2.50", "guest's_Bader_charge_e": 0.82, "cell's_moment_μB": 2.0, "guest's_Hirshfeld_moment_μB": 1.9, "highest_filled_level": {"over_the_film's_valence_edge_eV": 2.19, "share_on_the_guest": 0.9}, "lowest_empty_level": {"over_the_film's_valence_edge_eV": 4.36, "share_on_the_guest": 0.5}, "film's_strain_energy_eV": 0.75, "atoms_within_3.6_Å_of_the_guest_xyz": "O -1.48 1.30 0.34; O 0.93 -1.63 -0.78; O 1.38 1.97 0.67; O 1.10 0.47 -2.42; O -1.01 -2.53 0.50; Si 2.47 -1.30 -0.22; P -0.21 -2.77 -0.69; O 0.21 -0.84 2.74; O 2.42 -1.10 1.37; O -1.24 1.48 -2.29; Si -1.77 2.25 -0.99; Si -1.64 1.72 1.93; O 2.95 -0.01 -1.06; B 2.41 0.72 -2.07; P 1.27 2.18 2.13; Si 1.81 -0.58 2.76; O -0.21 2.10 2.62; O -0.97 -2.63 -2.05; Si -0.09 1.09 -3.32; O -2.12 0.43 2.77"}, "hops": [{"top_eV": 0.81, "neighbours_at_the_top_Å": "O 1.87, O 2.14, O 2.42", "next_site_eV": 0.47, "neighbours_there_Å": "O 1.86, O 2.15, O 2.19, O 2.22", "guest_moves_Å": 2.5, "film's_largest_move_Å": 1.4, "lesser_sites_passed": 1}, {"top_eV": 1.47, "neighbours_at_the_top_Å": "O 2.00, O 2.03, O 2.50", "next_site_eV": 1.08, "neighbours_there_Å": "O 1.98, O 2.18, O 2.20, O 2.23, O 2.51", "guest_moves_Å": 5.2, "film's_largest_move_Å": 0.3, "lesser_sites_passed": 4}, {"top_eV": 1.23, "neighbours_at_the_top_Å": "O 1.88, O 2.04, O 2.43", "next_site_eV": 0.65, "neighbours_there_Å": "O 2.00, O 2.18, O 2.24, O 2.28", "guest_moves_Å": 3.2, "film's_largest_move_Å": 0.5, "lesser_sites_passed": 3}, {"top_eV": 0.93, "top_is": "the highest point of a pull or a band, as no saddle converged", "neighbours_at_the_top_Å": "O 2.16, O 2.17, O 2.30, O 2.36", "next_site_eV": 0.71, "neighbours_there_Å": "O 1.90, O 2.02, O 2.32", "guest_moves_Å": 1.2, "film's_largest_move_Å": 1.3, "lesser_sites_passed": 2}, {"top_eV": 1.0, "neighbours_at_the_top_Å": "O 1.88, O 2.12, O 2.19", "next_site_eV": 0.71, "neighbours_there_Å": "O 1.84, O 1.99, O 2.17", "guest_moves_Å": 2.3, "film's_largest_move_Å": 0.4}], "film's_bonds_changed_at_the_end": "none", "lasting_change_in_the_film_eV": 0.0}}}, "run_times": ["further relaxations at one charge, in r²SCAN at the searches' cutoff, in our DFT code, 2 runs (114 atoms): 237 to 292 s each on one H100.", "a stretch of the search for hops, in r²SCAN at the searches' cutoff, in our DFT code, 3 runs (114 atoms): 388 to 4,231 s each on one H100.", "single points in r²SCAN, with the search for lower states, in our DFT code, 6 runs (113 to 114 atoms): 110 to 1,118 s each on 8 vCPUs (AMD EPYC 9755).", "single points in r²SCAN, then r²SCAN+rVV10, then PBEsol, with the search for lower states, in our DFT code, 5 runs (114 atoms): 274 to 541 s each on 8 vCPUs (AMD EPYC 9755).", "single points in HSE06, then DD-PBE0, with the search for lower states, in our DFT code, 5 runs (114 atoms): 40 to 56 s each on one H100.", "relaxations of the film with the guest taken out, in r²SCAN at the searches' cutoff, in our DFT code, 2 runs (113 atoms): 212 to 229 s each on 4 vCPUs (AMD EPYC 9755)."]}